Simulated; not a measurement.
{"formula": "Sr6GaSi2", "space_group": "Immm", "property": "magnetic moments under pressure", "method": {"name": "r²SCAN, from cells of slightly less and more volume with the shape and atoms relaxed, at 0 K", "program": "dft", "known_error": "In our tests of r²SCAN on three strongly magnetic metals, the net moment's fall with pressure was within 12% of the measured one in two of them, but three times too small in YFe₂, and in 29 crystals whose d ln m/d ln V was 1 or more, another meta-GGA found no magnetic order in half, and typically differed by a factor of two in the rest."}, "caution": "The crystal's structure or ground state is in some doubt; see the notes after the results.", "values": {"log_moment_slope_with_log_volume": -0.09, "hydrostatic_bulk_modulus_GPa": 25.4}, "structure": {"cell": {"a": 10.531, "b": 10.794, "c": 11.314}, "sites": [["Sr", "8l", 0, 0.1888, 0.2487], ["Sr", "8m", 0.32, 0, 0.3354], ["Sr", "8n", 0.2718, 0.1753, 0], ["Ga", "2a", 0, 0, 0], ["Ga", "2c", 0.5, 0.5, 0], ["Si", "4g", 0, 0.327, 0], ["Si", "4j", 0.5, 0, 0.1064]], "relaxed_in": "r²SCAN", "starting_structure": "a calculated one from the Alexandria database"}, "ground_state": {"method": "r²SCAN", "program": "dft", "energy_above_hull_meV_per_atom": 79, "magnetic_order": "ferromagnetic"}, "notes_on_the_results": {"notes": ["With 2% less and more volume (steps of 0.02 in ln V), and the shape and atoms relaxed, in the same magnetic order, the pressure changes by +0.53 and −0.49 GPa, which is a bulk modulus of 25.4 GPa. Each 1% of volume changes a by 0.34%, b by 0.37% and c by 0.29%.", "The integral of the spin density's size, which is 0.21 μB per atom, changes by +0.30% when squeezed and by −0.05% when stretched, so d ln m/d ln V is −0.09. The net moment changes by +0.029 and −0.028 μB per formula unit.", "The remaining notes are on the crystal's structure and ground state.", "DFT often gives a metal weak moments that the real one lacks, so this one's may not be real."]}, "run_times": {"this_property": ["r²SCAN relaxation in a fixed cell, 8 runs (18 atoms, 192 k-points, spin-polarised): from 1.8 min (3 steps) to 3.1 min (4 steps) on 16 vCPUs (Intel Xeon), summing to 18 min."]}}